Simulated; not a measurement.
{"formula": "NbV2Au2", "space_group": "I4/mmm", "property": "Bader charges", "method": {"name": "r²SCAN, with Bader's analysis of the density", "program": "our DFT code", "known_error": "In our tests on over 100 crystals, our DFT code's and VASP's mean charges of an element differed by 0.01 e in the median, and by about 0.3 e at most, in perchlorates, where our DFT code's match a calculation with all the electrons."}, "notes": ["A Bader charge is not an oxidation state: in a salt it's usually smaller, and in an alloy it also counts how the atoms share the space.", "Our own script averages the atoms' charges, and gives any maximum of the density on a bond between two like atoms of a non-metal or metalloid to those atoms.", "Electrons between the atoms, as in an electride, count as an atom's unless the density has a maximum there.", "The values leave out spin–orbit coupling.", "The remaining notes are on the crystal's structure and ground state.", "r²SCAN can give a metal moments that are too large, or that the real one lacks, and can choose the wrong order.", "r²SCAN's large moments on V made several metals' volumes over 5% too large in our tests."], "values": {"mean_charges_e": {"Nb": 0.19, "V": 0.68, "Au": -0.77}, "mean_basin_volumes_Å3": {"Nb": 17.3, "V": 12.1, "Au": 20.0}}, "structure": {"cell": {"a": 3.284, "c": 15.122}, "sites": [["Nb", "2a", 0, 0, 0], ["V", "4e", 0, 0, 0.4028], ["Au", "4e", 0, 0, 0.1952]], "relaxed_in": "r²SCAN", "starting_structure": "a calculated one from the Open Quantum Materials Database"}, "ground_state": {"method": "r²SCAN", "program": "our DFT code", "energy_above_hull_meV_per_atom": 24, "magnetic_order": "antiferromagnetic"}, "run_times": {"this_property": ["Our DFT code, r²SCAN single point with Bader charges (10 atoms, 576 k-points, spin-polarised): 41 s on 16 vCPUs (AMD EPYC)."]}}